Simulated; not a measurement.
{"formula": "BiRuSe", "space_group": "P2_1/c", "property": "point defect", "of": {"defect": "I on Se's site"}, "method": {"name": "HSE06 supercell at one k-point, with the atoms held where r²SCAN left them after a search in PBEsol, and corrected for its size", "program": "VASP 6.6.1, with our DFT code for the band gap and the permittivities, and pydefect 0.10.1 for the correction"}, "notes": ["Charges from +1 to −1 were calculated, in a supercell of 48 atoms whose images lie 9.7 Å apart. There, at one mean-value k-point, away from Γ, VASP relaxed ten defect structures with PBEsol, and then, with r²SCAN, the best at each charge that the defect held. A relaxation stops, often at its first step in the second functional, once it is predicted to gain under 4 meV more in the first or 8 meV in the second, and that gain is counted. One that runs out of steps may have up to 50 meV left. The size correction (after Kumagai and Oba) uses a static permittivity of 35 to 39 by axis.", "Only the nearest neighbours are listed, so longer bonds may be left out.", "A shallow level's depth isn't the hybrid's own, since the model takes its mass and permittivity from the study in r²SCAN.", "The remaining notes are on the crystal's structure and ground state.", "Without spin–orbit coupling, the gap in r²SCAN of a compound of Pb, Bi or Po can be far wider than the real one, as it is in PbTe and Bi₂Te₃."], "caution": "Some of these results are doubtful; see the notes after them.", "structure": {"cell": {"a": 6.55, "b": 6.444, "c": 6.568, "beta": 113.34}, "sites": [["Bi", "4e", 0.145, 0.1375, 0.3749], ["Ru", "4e", 0.2966, 0.5123, 0.3024], ["Se", "4e", 0.3524, 0.6356, 0.6761]], "relaxed_in": "r²SCAN", "starting_structure": "a calculated one, made by putting other elements into a structure from the Materials Project or the Crystallography Open Database and relaxing it with the learned potential PET-OMat"}, "values": {"host_band_gap_eV": 0.94, "stable_charges": [1, 0], "further_charges_may_be_stable": true, "transition_levels": [{"charges": "+1/0", "above_valence_band_eV": 0.94, "below_conduction_band_eV": 0.0, "kind": "shallow donor"}]}, "ground_state": {"method": "r²SCAN", "program": "our DFT code", "energy_above_hull_meV_per_atom": 0, "magnetic_order": "none"}, "notes_on_the_results": {"notes": ["VASP then ran HSE06 on two of the defect's structures and on the perfect cell, with the atoms held. Those are the states that were stable in r²SCAN or might become so, and the hybrid hasn't tested any other charge. The valence-band top is the perfect cell's highest level, moved by r²SCAN's step from its k-point to the true top, and the gap of 0.9 eV is HSE06's by our DFT code. These values leave out spin–orbit coupling, which narrows the ground state's gap by 0.05 eV.", "As the Fermi level rises through the gap, the defect's charge goes from +1 to 0. (+1/0) is shallow: no deeper state of its electron was found, and a hydrogen-like model with a calculated band mass of 0.59 free-electron masses binds it by under 0.01 eV. No negative state was found to be stable in the gap.", "Counting from the valence-band top, the study from r²SCAN's energies, in the same gap, has (+1/0) shallow, under 0.01 eV from the conduction-band bottom by a hydrogen-like model.", "At a charge of +1, it has 3 Ru at 2.56 Å and 1 Bi at 3.00 Å, where Se had 3 Ru at 2.44 to 2.49 Å and 1 Bi at 2.84 Å.", "In HSE06 some of the charge is in a band at a charge of 0, so that state is left out.", "This method can miss carriers that trap themselves on low-spin Co in its oxides, so it may miss one on Ru here, and a shallow level may in truth be deep. At a charge of −1 the extra electrons spread widely from each of the search's usual starting structures that settled in PBEsol, whose conduction band lies too low. So four distorted starting structures were relaxed again at a k-point where that band lies 0.40 eV higher. None gave a settled structure with those electrons localised in the gap. A DX centre isn't ruled out.", "These further numbers aren't settled. A state at a charge of 0 isn't counted, since some of the charge is in a band. If it is counted, then by HSE06's own states, at +1 and 0, (+1/0) lies 0.08 eV below the conduction-band bottom. The energy of so spread an electron depends on the cell. At its one k-point, the perfect crystal's lowest empty level lies 0.16 eV above the conduction-band bottom, and the electron gains up to 0.13 eV by exchange with itself."], "on_the_method": {"known_error": "Twenty donors' levels were 0.13 eV from measured ones on average, but the eight deeper than 0.1 eV were 0.3 off and the worst 1.2."}}, "run_times": {"this_property": ["Our DFT code, r²SCAN single point (12 atoms, 40 k-points): 11 s on 4 vCPUs (AMD EPYC).", "Our DFT code, HSE06 single point with band energies (12 atoms, 64 k-points, bands at 6 k-points): 3.3 min on 16 vCPUs (AMD EPYC).", "Our DFT code, HSE06 single point (12 atoms, 64 k-points): 2.4 min on 16 vCPUs (AMD EPYC).", "Our DFT code, r²SCAN single point with band energies (12 atoms, 80 k-points, bands at 4 k-points): 16 s on 4 vCPUs (AMD EPYC).", "Our DFT code, r²SCAN DFPT Γ-point phonons, permittivity and Born charges with their ground state (12 atoms, 150 k-points, further k-points of its own for the field's response): 4.4 min on 16 vCPUs (AMD EPYC).", "pydefect, finite-size charge corrections, 10 runs: 2 to 3 s each on 4 vCPUs (AMD EPYC), summing to 21 s.", "Its runs, timed or not, include those on the perfect crystal, and the semilocal search for the defect's structures."]}}